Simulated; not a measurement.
{"formula": "PtOF2", "space_group": "Pca2_1", "property": "point defect", "of": {"defect": "interstitial H"}, "method": {"name": "r²SCAN+rVV10 supercell at one k-point, searched from several starting structures in PBEsol, relaxed in VASP, given its energies by single points in our DFT code, corrected for its size, and set against HSE06's band edges", "program": "VASP 6.6.1 for the supercells' structures, with our DFT code for their energies, our DFT code for the band edges and the permittivity, and pydefect 0.10.1 for the correction", "known_error": "Hydrogen's levels were 0.07 eV from measured ones on average in eight semiconductors; formation energies were 0.5 eV off for Schottky and Frenkel pairs, nearly all in halides, and a like calculation of neutral oxygen vacancies was 0.8 eV off. All those tests but the oxygen vacancies' had VASP's energies for the supercells, and not our DFT code's. The cells weren't relaxed again in our DFT code, which would usually change the energies only slightly."}, "notes": ["Charges from +1 to −1 were calculated, in a supercell of 64 atoms whose images lie 9.8 Å apart. There, at one mean-value k-point, away from Γ, VASP relaxed 16 defect structures with PBEsol, and then, with r²SCAN+rVV10, the best at each charge that the defect held. A relaxation stops, often at its first step in the second functional, once it is predicted to gain under 4 meV more in the first or 8 meV in the second, and that gain is counted. One that runs out of steps may have up to 50 meV left. The size correction (after Kumagai and Oba) uses a static permittivity of 4.4 to 8.6 by axis.", "Only its likeliest places were calculated, so a lower one may have been missed. Only the nearest neighbours are listed, so longer bonds may be left out. In such a compound of Pt, HSE06's gap may be too wide as well as too narrow, and the levels' depths err with it. The edges' error also passes into the formation energies of charged states, and of those with a shallow or localised carrier.", "The remaining notes are on the crystal's structure and ground state.", "With spin–orbit coupling a gap in r²SCAN+rVV10 is usually too narrow, so it needn't be nearer the real one than the gap without."], "caution": "Some of these results are doubtful; see the notes after them.", "values": {"host_band_gap_eV": 2.42, "stable_charges": [1, 0], "further_charges_may_be_stable": true, "transition_levels": [{"charges": "+1/0", "above_valence_band_eV": null, "below_conduction_band_eV": null}], "formation_energy_with_fermi_level_at_valence_band_top_eV": {"+1": -1.21, "0": null}, "formation_energy_with_fermi_level_in_mid_gap_eV": 0.0, "growth_for_these_energies": {"chemical_potentials_from_elements_at_0_K_eV": {"H": -1.56}, "in_equilibrium_with": ["the phases into which the crystal would decompose, in its place", "solid PtF₄ from the Materials Project", "solid PtO₂ from the Materials Project", "solid HF from our own calculations", "solid Pt₃O₄ from the Materials Project"]}}, "structure": {"cell": {"a": 4.895, "b": 7.478, "c": 4.938}, "sites": [["Pt", "4a", 0.007, 0.1625, 0], ["O", "4a", 0.1461, 0.0721, 0.3508], ["F", "4a", 0.1541, 0.3816, 0.1218], ["F", "4a", 0.1644, 0.7339, 0.1675]], "relaxed_in": "r²SCAN+rVV10", "starting_structure": "a calculated one from the Open Quantum Materials Database"}, "ground_state": {"method": "r²SCAN+rVV10", "program": "our DFT code", "energy_above_hull_meV_per_atom": 40, "magnetic_order": "none"}, "notes_on_the_results": {"notes": ["Aligned by the mean electrostatic potential, HSE06's valence-band top lies 1.04 eV below r²SCAN+rVV10's, and its conduction-band bottom 0.42 eV above r²SCAN+rVV10's, whose gap is 0.95 eV with the supercell's settings. These values leave out spin–orbit coupling, which narrows the ground state's gap by 0.18 eV. Unless it is said below, a deep level stays put while those edges move, so its depth changes by that edge's shift.", "The formation energies and levels are from single points in our DFT code with r²SCAN+rVV10, at the same k-point, on the structures that VASP relaxed: the perfect cell's and the defect's at charges of +1, 0 and −1. The elements' energies are our DFT code's too, as the chemical potentials are. The structures, the spins, the orbitals that decide which states count and the band masses are VASP's. So are r²SCAN's own gap and band edges above.", "The level (+1/0) isn't settled: at a charge of 0, no state was found that holds its electron, but with a calculated band mass of 2 free-electron masses that would be bound too tightly for a hydrogen-like model. It isn't known whether the defect can turn negative.", "At a charge of +1, it has 2 F at 1.09 to 1.28 Å.", "By these energies the crystal can't form from F₂ and O₂ at 1000 K and 1 bar (−1.09 eV for F and −1.10 eV for O), so, of the growths that its competing phases allow, the one that needs the least of those gases is taken, whether or not it is the best. These energies put the crystal 40 meV per atom above its competing phases of other formulas, so it is taken as level with them, which narrows the chemical potentials' range or fixes them. From H₂ gas at 1000 K and 1 bar, whatever else that would form, H⁺ costs −2.06 eV with the Fermi level at the valence-band top.", "These further numbers aren't settled. By r²SCAN+rVV10's own states, at +1, 0 and −1, (+1/0) lies 0.74 eV inside the conduction band. A carrier in a wide orbital is counted from its band edge there, and moves with it from r²SCAN to HSE06. The energy of so spread an electron depends on the cell. At its one k-point, the perfect crystal's lowest empty level lies 0.10 eV above the conduction-band bottom.", "These numbers aren't settled, and are only for information. With the Fermi level at the valence-band top, the formation energy came out at 0.96 eV or less at a charge of 0. A bound isn't a run's energy, but that of the next charge with a weakly bound carrier added.", "With the Fermi level at the valence-band top, the formation energy is 4.66 eV at a charge of −1. By these runs that charge is never stable, and in a larger cell the defect may not keep it.", "Steam and hydrogen's other gaseous compounds are counted only as solids at 0 K, so in a crystal that hydrogen reduces easily the true formation energy is higher. With the Fermi level less than 1.21 eV above the valence-band top its energy is below zero, so it would form until it had pushed the Fermi level back.", "The remaining notes are on the crystal's structure and ground state.", "In our tests on compounds of Rh, Ir, Pd, Pt or Au with oxygen or a halogen, so narrow a gap in r²SCAN+rVV10 was typically 45 to 65% narrower than HSE06's, which may itself be too wide."]}, "run_times": {"this_property": ["Our DFT code, r²SCAN single point, 2 runs (16 atoms): 10 s (75 k-points) and 19 s (216 k-points) on 4 vCPUs (AMD EPYC).", "Our DFT code, r²SCAN single point with band energies (16 atoms, 75 k-points, bands at 95 k-points): 14 s on 16 vCPUs (AMD EPYC).", "Our DFT code, r²SCAN single point with band energies (16 atoms, 75 k-points, bands at 28 k-points): 15 s on 4 vCPUs (AMD EPYC).", "Our DFT code, HSE06 single point with band energies (16 atoms, 96 k-points, bands at 1 k-point): 93 s on 16 vCPUs (AMD EPYC).", "Our DFT code, r²SCAN single point with band energies (16 atoms, 96 k-points, bands at 4 k-points): 16 s on 4 vCPUs (AMD EPYC).", "Our DFT code, r²SCAN DFPT Γ-point phonons, permittivity and Born charges with their ground state (16 atoms, 150 k-points, further k-points of its own for the field's response): 90 s on 16 vCPUs (AMD EPYC).", "pydefect, finite-size charge corrections, 16 runs: 2 to 4 s each on 4 vCPUs, summing to 34 s.", "Our DFT code, r²SCAN+rVV10 single point, 4 runs (1 k-point): from 18 s (65 atoms, charged cell) to 35 s (64 atoms) on 4 vCPUs (Intel Xeon), summing to 1.7 min.", "Our DFT code, r²SCAN+rVV10 single point with band energies (16 atoms, 96 k-points, bands at 4 k-points): 34 s on 4 vCPUs (Intel Xeon).", "Its runs, timed or not, include those on the perfect crystal, and any on an element, but not those behind its hull of competing phases."]}}